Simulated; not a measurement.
{"formula": "Sc6IrP2", "space_group": "P-62m", "property": "a calculation that gave no result", "of": {"calculation": "a Mössbauer calculation", "settings": {"element": "Ir"}}, "method": {"name": "a Mössbauer calculation, for the crystal as relaxed in r²SCAN", "program": "dft"}, "notes": ["The remaining notes are on the crystal's structure and ground state.", "r²SCAN can give a metal moments that are too large, or that the real one lacks, and can choose the wrong order."], "structure": {"cell": {"a": 7.227, "c": 3.856}, "sites": [["Sc", "3f", 0.4101, 0, 0], ["Sc", "3g", 0.7458, 0, 0.5], ["Ir", "1a", 0, 0, 0], ["P", "2d", "1/3", "2/3", 0.5]], "relaxed_in": "r²SCAN", "starting_structure": "a calculated one from the Alexandria database"}, "ground_state": {"method": "r²SCAN", "program": "dft", "energy_above_hull_meV_per_atom": 72, "magnetic_order": "ferromagnetic"}, "notes_on_the_results": {"notes": ["The electrons settled in another state when they were calculated again."]}, "run_times": {"this_calculation": ["r²SCAN single point with electric field gradients, 2 runs (9 atoms, 3,024 k-points, spin-polarised, 800 eV cutoff): 4.5 to 6.2 min each on 16 vCPUs (AMD EPYC)."]}}